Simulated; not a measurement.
{"formula": "Zr5AlPb2", "space_group": "I4/mcm", "property": "relaxed structure and formation energy", "method": {"name": "r²SCAN", "program": "our DFT code", "known_error": "On alloys and other crystals with few anions or none in our tests, it missed measured formation enthalpies by 0.05 eV per atom and volumes by 1.5% on average. Its competing phases and elements may have used one too. Put on one zero, their energies agreed within 0.13 meV per atom in nine of ten, but about one magnetic run in fifty ended in another state."}, "notes": ["A learned potential took the relaxation's first steps, and DFT finished it. No distortion of lower symmetry was looked for, except any that an order of spins or orbitals brings, so the crystal may be unstable against one.", "The hull is built from a list of measured and predicted phases of these elements, in the same method. Most of those were relaxed by a learned potential and then loosely by DFT, which in a few left the potential's cell as it was.", "In our tests the cohesive energies of 22 transition metals missed by 0.4 eV per atom on average, and a compound carries its elements' errors in proportion.", "Without spin–orbit coupling, which lowers free atoms of Tl, Pb, Bi and Po, the cohesive energy is too high.", "The states at the Fermi level are averaged over about 0.1 eV.", "A label such as Zr1 counts that element's sites, in the structure's order.", "The formation energy is relative to ω-Zr (lower in r²SCAN than its usual form), fcc Al and fcc Pb.", "Our list of phases has no other structure of this formula, so none was compared."], "caution": "Some of these results are doubtful; see the notes after them.", "values": {"formation_energy_eV_per_atom": -0.441, "energy_above_hull_meV_per_atom": 0, "cohesive_energy_eV_per_atom": 5.15, "band_gap_eV": 0.0, "states_at_fermi_level_per_eV_per_atom": 0.85, "unenhanced_sommerfeld_coefficient_mJ_per_K2_per_mol_of_atoms": 2.0, "density_g_per_cm3": 8.33, "volume_Å3_per_atom": 22.35, "magnetic_order": "ferromagnetic", "kind_of_order_is_decided_in_this_method": false, "net_moment_μB_per_formula_unit": 0.72, "formation_energy_with_spin_orbit_eV_per_atom": -0.452, "band_gap_with_spin_orbit_eV": 0.0, "states_at_fermi_level_with_spin_orbit_per_eV_per_atom": 0.88, "dimensions_of_bonding": 3, "is_polar": false, "nearest_neighbours_Å": {"Al–Al": 2.79, "Zr–Zr": 2.79, "Zr–Al": 2.91, "Zr–Pb": 2.98}, "neighbours": {"Zr1": "10 Zr (2 at 2.79 and 8 at 3.65 Å) and 4 Pb at 2.98 Å", "Zr2": "2 Al at 2.91 Å, 4 Pb (1 at 2.99, 1 at 3.06 and 2 at 3.28 Å) and 9 Zr at 3.27 to 3.65 Å", "Al": "2 Al at 2.79 Å and 8 Zr at 2.91 Å", "Pb": "10 Zr at 2.98 to 3.28 Å"}, "shortest_distances_of_other_pairs_Å": {"Pb–Pb": 3.91}, "lowest_mixture_of_other_formulas": [{"formula": "Zr5Pb3", "space_group": "P6_3/mcm", "share_of_atoms": 0.5, "formation_energy_eV_per_atom": -0.376, "structure_is_from": "the Materials Project"}, {"formula": "Zr6AlPb2", "space_group": "P-62m", "share_of_atoms": 0.281, "formation_energy_eV_per_atom": -0.369, "structure_is_from": "Alexandria"}, {"formula": "Zr4Al3", "space_group": "P6/mmm", "share_of_atoms": 0.219, "formation_energy_eV_per_atom": -0.512, "structure_is_from": "the Materials Project"}], "energy_above_that_mixture_meV_per_atom": -37}, "structure": {"cell": {"a": 11.329, "c": 5.573}, "sites": [["Zr", "4b", 0, 0.5, 0.25], ["Zr", "16k", 0.0756, 0.2122, 0], ["Al", "4a", 0, 0, 0.25], ["Pb", "8h", 0.1645, 0.6645, 0]], "relaxed_in": "r²SCAN", "before_relaxation": {"source": "a calculated one from the Materials Cloud three-dimensional crystals database, as copied in the data set Massive Atomic Diversity", "space_group": "I4/mcm", "cell": {"a": 11.237, "c": 5.485}, "sites": [["Zr", "4b", 0, 0.5, 0.25], ["Zr", "16k", 0.0754, 0.2131, 0], ["Al", "4a", 0, 0, 0.25], ["Pb", "8h", 0.165, 0.665, 0]]}}, "notes_on_the_results": {"notes": ["The values with spin–orbit coupling rest on a further run, with no atom moved and the spins started along c. All the others leave it out. In our tests on six compounds, our DFT code and VASP differed by 0.01 eV per atom on average in the coupling's effect on the formation energy. The coupling's change in the states at the Fermi level is only rough, above all near a band's edge, since its tetrahedra aren't corrected for the bands' curvature.", "The relaxed crystal is itself among the listed phases, one from our own calculations.", "The magnetic order is undecided, since the lowest states are too close to rank with confidence. DFT often gives a metal weak moments that the real one lacks, so this one's may not be real."]}, "run_times": {"relaxation_and_ground_state": ["Our DFT code, r²SCAN single point, 2 runs (16 atoms): 15 s (160 k-points, light settings) and 22 s (24 k-points, spin-polarised) on 4 vCPUs (AMD EPYC).", "Our DFT code, r²SCAN single point, 8 runs: from 13 s (16 atoms, 320 k-points) to 88 s (16 atoms, 160 k-points, spin-polarised, light settings) on 16 vCPUs (AMD EPYC), summing to 4.3 min.", "Our DFT code, r²SCAN relaxation (16 atoms, 160 k-points, spin-polarised, 4 steps): 33 s on 16 vCPUs (AMD EPYC).", "Our DFT code, r²SCAN single point with band energies (16 atoms, 320 k-points, bands at 82 k-points, spin-polarised): 48 s on 16 vCPUs (AMD EPYC).", "Our DFT code, r²SCAN single point with density of states (16 atoms, 81 k-points, 648-point k-mesh for the density of states, spin-polarised): 26 s on 16 vCPUs (AMD EPYC).", "Our DFT code, r²SCAN+SOC single point with density of states (16 atoms, 81 k-points, 648-point k-mesh for the density of states): 5.8 min on 16 vCPUs (AMD EPYC).", "Together these used 3.2 vCPU-hours."]}}